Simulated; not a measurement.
{"film": "amorphous Al₂O₃", "guest": "Sc", "method": "Plane-wave PAW DFT in our DFT code, at Γ, in fixed periodic cells with one added atom of the guest. Many starts were proposed by a learned potential, and r²SCAN found every structure here, with a cutoff of 330 eV, coarse grids and a held total spin. Energies are single points at those structures, with a free spin and the program's search for lower electronic states, in r²SCAN, r²SCAN+rVV10 and PBEsol at 570 eV, and in HSE06 and DD-PBE0 at 510 eV. (The cutoffs are smooth, and the program's warnings quote their upper ends, 10% higher.) Another method may prefer another site, spin or path than r²SCAN's. DD-PBE0 is PBE0 with 1/ε∞ of exact exchange, here 0.36. A full shell with a wide gap was tested for a magnetic state only in r²SCAN. There is no spin–orbit coupling, and no thermal or zero-point term. A cell's highest filled and lowest empty Kohn–Sham levels are given where they lie at the guest, shifted for its images, which can put them outside the gap.", "cells": "The film is modelled by 6 periodic cells, with no surface, which were chosen from 8 for a low energy and a wide gap. First the learned potential PET-MAD-S 1.6 quenched them from the melt at a median rate of about 60 K/ps, with springs to keep hot anions from pairing. r²SCAN, in an earlier build of our DFT code, then aged each by keeping whichever of over 100 local disturbances lowered it, and r²SCAN+rVV10 relaxed it to zero stress. This record uses 4 of them.", "check_against_measurements": "We found no measured energy of solution or charge level to check these against. Ten ions' bonds in silica, two silicate glasses and As₂Se₃ were a mean of 3.7% from those in X-ray absorption, and mostly too long, which missed our mark of 3%. The measured ions have compensating charges nearby, which these lack, and six are in a glass of another composition.", "known_errors": "Cells scatter by a median 0.14 eV, and in 10 trials another seed's first search moved the stablest energy by a mean of 0.15 eV (each about 6% of a typical one), and at worst by 0.65 eV. In cells four times as large, 9 energies at charge +1 moved by a mean of 0.02 eV (about 1%), 16 at +2 by 0.10 eV (2%), and 10 at higher charges by 0.25 eV (5%), and at worst by 0.53 eV. About a tenth of charged sites have a potential that is centred away from the guest, and can be further off. VASP's r²SCAN, at the same structures, differed from 21 energies of solution by a mean of 0.04 eV (1.5%). A search twice as hard found a site over 0.1 eV lower for 16 of 81 charges, and ended that much higher for 3. Real films have rarer and deeper sites, and other defects, than a few small cells do, and their density may differ.", "film_alone": {"atoms_in_a_cell": {"Al": 44, "O": 66}, "density_g_per_cm3": 3.18, "r²SCAN_permittivity_at_Γ_as_a_median_of_three_cells": {"static": 7.99, "optical": 2.79}, "gap_at_Γ_eV": {"r²SCAN": 4.46, "r²SCAN+rVV10": 4.38, "PBEsol": 3.7, "HSE06": 5.53, "DD-PBE0": 7.41}}, "definitions": "An energy of solution is that of moving one atom from its own crystal (hcp Sc, relaxed in each semilocal method on a dense mesh), or from the vacuum, to the lowest site found in a cell. Any electrons go to or from the middle of that method's gap. A real contact sets another Fermi level, and each eV higher adds the charge × 1 eV, so a negative energy needn't mean that the metal dissolves. A charge is the whole cell's, and needn't be the guest's oxidation state. Its images are corrected by Kumagai and Oba's scheme. Charges from 0 to +3 were tried. A learned potential relaxed over 100 starts in a cell, in its voids and its bonds, and at each charge r²SCAN relaxed the lowest few and some others. In cell 1 r²SCAN also started from low sites found there for Pb, Au and Sb. In cell 2 r²SCAN also started from low sites found there for Nb, Fe and W. In cell 3 r²SCAN also started from low sites found there for Mo, Au and Sb. In cell 4 r²SCAN also started from low sites found there for Y, Hf and W. The guest replaces no atom, so a slow reaction with the film could end lower. A charge has values only if r²SCAN leaves no loose electron, hole or spin in the film in at least half of the cells, though the film's own bonds may take up or give a pair of electrons. A level under 0 or over the gap lies in a band. Two of the film's atoms count as bonded up to 0.33 Å over their covalent radii's sum, unless both are Si, Ge, B or P and they share two or more N, O or C neighbours. A bond is listed as broken or made only if their distance also changes by over 0.5 Å, and a metal's contacts with metals, Si or Ge aren't listed.", "references'_moments_μB": {"the_free_atom": 1.0, "an_atom_of_its_crystal": {"r²SCAN": 0.7, "r²SCAN+rVV10": 0.7, "PBEsol": 0.0}}, "methods_agree_on": {"the_sign_from_its_crystal": true, "the_sign_from_the_free_atom": true}, "doubts": ["Some of these results are doubtful; see the notes after them."], "notes_on_the_results": {"doubts": ["At charge 0 in cell 2, in r²SCAN, r²SCAN+rVV10, PBEsol, HSE06 and DD-PBE0, an electron lies in the film, away from the guest.", "At charge 0 in cell 2, the program questions the state or energy in HSE06 and DD-PBE0 (gap_may_close).", "At charge 0 in cell 2, the film ends 0.31 eV lower in r²SCAN once the guest is taken out again, and that gain isn't counted.", "At charge 0 in cell 3, in r²SCAN, r²SCAN+rVV10, PBEsol, HSE06 and DD-PBE0, an electron lies in the film, away from the guest.", "At charge 0 in cell 3, the program questions the state or energy in HSE06 and DD-PBE0 (gap_may_close).", "At charge 0, the cells' sites rank quite differently in PBEsol and DD-PBE0 than in r²SCAN, so the mean there is probably too high, and its levels unsure.", "At charge +1 in cell 2, the film ends 0.31 eV lower in r²SCAN once the guest is taken out again, and that gain isn't counted.", "At charge +1 in cell 3, the charge may only just stay at the guest, as it didn't in the search's first look, which can have been at another site.", "At charge +1, the cells' sites rank quite differently in DD-PBE0 than in r²SCAN, so the mean there is probably too high, and its levels unsure.", "At charge +2 in cell 2, the charge may only just stay at the guest, as it didn't in the search's first look, which can have been at another site.", "At charge +2 in cell 3, the charge may only just stay at the guest, as it didn't in the search's first look, which can have been at another site.", "At charge +2 in cell 4, in r²SCAN, r²SCAN+rVV10, PBEsol, HSE06 and DD-PBE0, an electron lies in the film, away from the guest.", "At charge +2 in cell 4, the program questions the state or energy in HSE06 and DD-PBE0 (gap_may_close).", "At charge +2, the cells' sites rank quite differently in PBEsol than in r²SCAN, so the mean there is probably too high, and its levels unsure."]}, "run_times": ["the guest's starting places, by geometry alone, 4 runs: 6 to 7 s each on 4 vCPUs (AMD EPYC, Intel Xeon).", "relaxations with a learned potential, and not DFT, 32 runs (111 atoms): 7 to 28 s each on one shared H100.", "relaxations at each charge, in r²SCAN at the searches' cutoff, in our DFT code, 4 runs (111 atoms): 45 to 89 s each on one H200.", "relaxations at each charge, in r²SCAN at the searches' cutoff, in our DFT code, 20 runs (111 atoms): 158 to 1,003 s each on 4 vCPUs (AMD EPYC 9755, Intel Xeon).", "relaxations of the film with the guest taken out, in r²SCAN at the searches' cutoff, in our DFT code, 13 runs (110 atoms): 133 to 1,105 s each on 4 vCPUs (AMD EPYC 9755, Intel Xeon).", "single points in r²SCAN, with the search for lower states, in our DFT code, 13 runs (110 atoms): 35 to 190 s each on 8 vCPUs (AMD EPYC 9755).", "single points in r²SCAN, then r²SCAN+rVV10, then PBEsol, with the search for lower states, in our DFT code, 20 runs (110 to 111 atoms): 32 to 398 s each on 8 vCPUs (AMD EPYC, AMD EPYC 9755, Intel Xeon).", "single points in HSE06, then DD-PBE0, with the search for lower states, in our DFT code, 4 runs (110 atoms): 12 to 19 s each on one H200.", "single points in HSE06, then DD-PBE0, with the search for lower states, in our DFT code, 7 runs (111 atoms): 135 to 456 s each on 16 vCPUs (AMD EPYC, Intel Xeon).", "single points in HSE06, then DD-PBE0, with the search for lower states, in our DFT code, 9 runs (111 atoms): 15 to 28 s each on one H100.", "the free atom in r²SCAN, in our DFT code (1 atoms): 70 s on 8 vCPUs (AMD EPYC).", "the free atom in r²SCAN+rVV10, in our DFT code (1 atoms): 98 s on 8 vCPUs (AMD EPYC).", "the free atom in PBEsol, in our DFT code (1 atoms): 54 s on 8 vCPUs (AMD EPYC).", "the free atom in HSE06, in our DFT code (1 atoms): 101 s on 8 vCPUs (AMD EPYC).", "the free atom in DD-PBE0, in our DFT code (1 atoms): 96 s on 8 vCPUs (AMD EPYC).", "the guest's own crystal, relaxed in r²SCAN, in our DFT code (2 atoms): 36 s on 8 vCPUs (AMD EPYC).", "the guest's own crystal, relaxed in r²SCAN+rVV10, in our DFT code (2 atoms): 35 s on 8 vCPUs (AMD EPYC).", "the guest's own crystal, relaxed in PBEsol, in our DFT code (2 atoms): 18 s on 8 vCPUs (AMD EPYC)."]}